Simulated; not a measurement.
{"material": "amorphous SiO₂/largely crystalline HfO₂ with an oxide layer of 75% Ce and 25% Gd", "family": "dipole layers between amorphous silica and largely crystalline hafnia", "design": {"dopant": "Ce", "codopant": "Gd", "share": 25}, "added_cations_1e14_per_cm2": {"Ce": 5.44, "Gd": 1.81}, "method": "Learned potentials made this structure. NEP89 quenched the two films, and PET-MAD relaxed them, and then, with every mass set to 25 u, melted the middle of the stack at 5000 K, held it at 3200 K for 4.5 ps, cooled it to 1400 K in 9 ps and then to 100 K, and relaxed it. r²SCAN in VASP at 420 eV (PAW, Γ point, dipole correction) then relaxed it for up to 12 steps, towards 0.12 eV/Å. Atoms tagged 0 stayed where the potentials put them, and those tagged 2 moved as one body. A threshold shift is the vacuum step of a blank, which is the same stack with a layer of HfO₂, less this stack's. The learned potential is poor for open 4f shells, so it melted Y in place of Gd, and only the DFT relaxation tells the two apart. There Gd is trivalent, with its 4f electrons held in the core, so their levels are left out of the gap. Our DFT code has no PAW file of Eu, Gd or Yb with 4f in the core, so VASP calculated these cells. The undoped ones are our DFT code's.", "check_against_measurements": "This method missed its check: for six elements, differences between mean shifts were 0.32 V off, where 0.25 was allowed and predicting no change gives 0.44. That supports a large change's direction, and not its size. The other quantities are unchecked. No measured shift was compared for Ce. Measured with Gd alone, in other stacks: about −0.35 V from a cap of unknown dose, though +0.11 V without the gate's silicon overlayer (Caraveo-Frescas et al., Applied Physics Letters, 2012).", "limits": "There is no silicon channel, gate metal or fixed charge, and the layer was put at the interface by hand. The potentials have no explicit long-range electrostatics. PET-MAD's energies favour large dipoles more than r²SCAN's do, so it probably exaggerates differences between layers. The slab's free faces can set its gap. The melt's height is fixed by an assumed volume for each oxide, which the added thickness mostly repeats.", "note": "This is one small glass. Its step scatters from glass to glass by 0.6 to 1.2 V, depending on the layer, so only the mean of many is a prediction. A state's shares are of its weight inside VASP's PAW spheres, and another division would give other shares.", "zero_of_the_shifts": "The blank only adds HfO₂ to HfO₂, which should shift nothing, yet its vacuum step lies 0.26 ± 0.05 V from that of the stack with no layer, for an unknown cause. So the zero of these shifts is unsure by about that much, and those from the blank were mostly more negative than the measured ones.", "threshold_shift_of_all_cells_V": {"mean": -0.508, "standard_error": 0.065, "cells": 121, "mean_from_the_stack_with_no_layer": -0.233}, "r2SCAN": {"vacuum_step_hafnia_less_silica_eV": -1.683, "slab_gap_eV": 1.17, "highest_filled_state_shares": {"O": 0.88, "Si": 0.0, "Hf": 0.01, "Gd": 0.03, "Ce": 0.07}, "lowest_empty_state_shares": {"O": 0.01, "Si": 0.0, "Hf": 0.0, "Gd": 0.0, "Ce": 0.99}, "threshold_shift_V": 0.061, "largest_force_left_eV_per_angstrom": 0.089, "dopants": {"Ce": {"effective_coordination_number": 5.14, "oxygen_bond_angstrom": 2.235, "share_of_its_oxygens_on_Si": 0.46, "share_of_its_oxygens_on_Hf": 0.5}, "Gd": {"effective_coordination_number": 3.85, "oxygen_bond_angstrom": 2.213, "share_of_its_oxygens_on_Si": 0.78, "share_of_its_oxygens_on_Hf": 0.11}}, "Si_O_Si_bridges": 39, "oxygens_on_one_Si": 18, "O_O_bonds": 0}, "structure_from_the_learned_potentials": {"cell_angstrom": [10.5, 10.5, 29.0], "elements": "O Si O Si O O O Si Si Si Si O O O O O O O Si O O O O O O O O Si Si O O O Si Si Si Si O O O O O Si O Si Si O O Si O O O Si Si Si O O Si O O O O O O O O O O Si Si O O Si O O O O Hf O Hf O Hf O O O O O O O Hf O O O O Hf O Hf Hf Hf Hf Hf O O O O O O O O Hf Hf O O O O O O O O Hf Hf O O Hf O Hf O O Hf O Hf O Hf O O Hf O Hf O Hf Hf O Hf O O O Gd O O O O Ce O Ce O Ce O Ce O Ce O O Ce O O O Gd O", "tags": "11100011011101111000110011011101001011001111000111100000000100000100000112211211111112122112122122112222121111211122211212222222211211212212112211111111111111111111111", "positions_angstrom": [[10.402, 8.099, 12.499], [3.916, 3.661, 13.576], [6.804, 2.697, 9.684], [8.991, 2.382, 6.139], [5.299, 9.043, 7.038], [9.316, 6.219, 5.053], [4.926, 2.417, 13.582], [8.75, 0.507, 11.243], [4.609, 7.704, 7.621], [2.429, 3.276, 10.916], [7.602, 4.527, 16.495], [1.876, 0.18, 10.384], [9.418, 9.768, 7.401], [10.236, 0.35, 11.817], [6.877, 5.645, 9.432], [4.206, 10.216, 15.509], [4.309, 5.196, 9.304], [3.86, 3.095, 7.926], [1.38, 1.75, 6.498], [6.755, 5.609, 5.046], [4.687, 4.994, 14.188], [4.897, 7.651, 9.209], [10.026, 8.776, 5.052], [5.055, 3.831, 5.787], [1.105, 2.513, 11.461], [8.739, 0.968, 9.675], [8.08, 2.36, 7.493], [5.512, 9.473, 14.926], [9.605, 6.732, 13.006], [2.31, 5.794, 16.478], [10.437, 7.407, 7.251], [8.817, 4.271, 15.516], [5.292, 5.45, 5.719], [2.692, 6.386, 6.07], [2.731, 0.993, 9.256], [8.342, 5.941, 8.679], [7.306, 4.271, 12.816], [9.315, 5.066, 9.601], [0.071, 2.704, 6.412], [8.96, 0.892, 5.435], [2.036, 4.224, 9.646], [1.254, 0.876, 11.766], [0.012, 5.491, 13.432], [9.397, 8.294, 11.199], [9.948, 10.167, 5.902], [8.339, 5.241, 7.238], [8.464, 3.611, 5.22], [7.51, 1.568, 8.776], [8.25, 9.441, 11.334], [5.456, 6.297, 11.452], [6.434, 8.931, 16.208], [4.161, 2.634, 6.404], [5.199, 0.071, 7.553], [8.218, 5.172, 5.619], [0.951, 0.298, 5.9], [2.693, 2.35, 5.733], [10.4, 7.28, 5.62], [2.547, 5.174, 7.163], [3.906, 0.121, 8.532], [10.178, 8.497, 9.771], [8.208, 7.57, 8.52], [5.4, 6.366, 7.086], [3.919, 6.022, 5.036], [6.625, 0.3, 8.261], [1.715, 1.569, 8.062], [3.385, 2.142, 10.234], [4.995, 1.237, 6.427], [9.597, 8.398, 8.25], [3.162, 4.442, 8.491], [3.12, 7.67, 6.964], [1.366, 6.71, 5.218], [5.39, 6.235, 9.885], [5.438, 4.591, 18.422], [1.818, 9.77, 23.96], [1.818, 6.273, 23.964], [8.032, 4.501, 18.117], [3.944, 4.419, 19.861], [1.816, 2.77, 23.96], [9.785, 0.981, 16.496], [2.822, 6.09, 19.582], [6.627, 2.765, 18.586], [0.12, 6.359, 20.181], [2.786, 2.732, 20.175], [5.304, 9.767, 20.208], [10.347, 6.36, 16.483], [4.223, 4.523, 21.951], [8.095, 9.847, 19.867], [9.472, 4.528, 21.949], [2.968, 8.021, 23.536], [2.806, 9.777, 20.046], [0.104, 2.817, 20.289], [9.476, 8.02, 21.951], [0.401, 4.528, 18.375], [2.965, 1.021, 23.533], [6.743, 1.023, 22.147], [1.232, 6.51, 18.184], [0.382, 9.771, 22.431], [5.633, 6.272, 22.435], [3.892, 7.994, 19.785], [9.247, 8.069, 19.868], [9.469, 1.027, 21.948], [1.498, 4.523, 22.146], [9.509, 9.775, 23.899], [9.507, 2.775, 23.9], [7.892, 7.817, 18.275], [9.51, 6.272, 23.906], [8.091, 6.197, 20.126], [10.483, 8.185, 18.257], [1.399, 9.821, 18.505], [9.388, 4.561, 19.826], [6.747, 4.524, 22.145], [3.189, 3.991, 12.159], [8.071, 1.377, 17.99], [2.516, 8.14, 18.18], [4.219, 1.022, 21.95], [7.07, 6.272, 23.963], [4.26, 9.773, 23.908], [5.281, 7.807, 18.364], [3.985, 0.975, 19.813], [8.214, 1.023, 23.532], [5.294, 6.249, 20.363], [4.26, 6.27, 23.904], [8.219, 8.022, 23.534], [1.502, 8.022, 22.144], [2.965, 4.52, 23.534], [7.066, 2.774, 23.961], [6.75, 8.021, 22.146], [5.629, 2.774, 22.434], [7.068, 9.771, 23.961], [9.15, 1.092, 19.888], [3.12, 3.772, 17.946], [5.63, 9.771, 22.435], [0.76, 2.575, 16.448], [0.116, 9.752, 20.287], [0.38, 2.773, 22.431], [8.062, 2.856, 20.068], [8.217, 4.523, 23.534], [1.494, 1.022, 22.144], [1.44, 2.71, 18.577], [0.382, 6.273, 22.434], [5.369, 2.761, 20.278], [6.592, 6.292, 18.758], [4.224, 8.028, 21.953], [4.256, 2.772, 23.903], [1.983, 0.673, 13.165], [6.253, 6.417, 13.364], [8.435, 7.066, 14.097], [6.498, 3.312, 16.395], [8.698, 6.786, 11.564], [6.846, 5.978, 16.449], [7.993, 3.941, 10.966], [0.073, 1.065, 18.481], [6.61, 9.793, 18.136], [2.63, 1.003, 18.206], [4.135, 4.824, 16.374], [8.96, 1.609, 14.839], [7.069, 2.087, 14.069], [5.313, 8.165, 14.032], [0.504, 4.547, 15.402], [6.5, 0.107, 14.252], [2.841, 3.391, 14.824], [8.743, 7.802, 16.181], [0.961, 10.323, 16.377], [8.782, 9.764, 16.668], [7.966, 1.68, 12.022], [2.534, 0.95, 15.207], [5.382, 1.176, 18.283]]}, "structure_after_r2SCAN": {"cell_angstrom": [10.5, 10.5, 29.0], "elements": "O Si O Si O O O Si Si Si Si O O O O O O O Si O O O O O O O O Si Si O O O Si Si Si Si O O O O O Si O Si Si O O Si O O O Si Si Si O O Si O O O O O O O O O O Si Si O O Si O O O O Hf O Hf O Hf O O O O O O O Hf O O O O Hf O Hf Hf Hf Hf Hf O O O O O O O O Hf Hf O O O O O O O O Hf Hf O O Hf O Hf O O Hf O Hf O Hf O O Hf O Hf O Hf Hf O Hf O O O Gd O O O O Ce O Ce O Ce O Ce O Ce O O Ce O O O Gd O", "tags": "11100011011101111000110011011101001011001111000111100000000100000100000112211211111112122112122122112222121111211122211212222222211211212212112211111111111111111111111", "positions_angstrom": [[10.333, 8.187, 12.504], [3.752, 3.8, 13.585], [6.744, 2.698, 9.659], [8.991, 2.382, 6.139], [5.299, 9.043, 7.038], [9.316, 6.219, 5.053], [4.717, 2.53, 13.712], [8.72, 0.591, 11.255], [4.609, 7.704, 7.621], [2.389, 3.293, 10.886], [7.396, 4.75, 16.43], [1.872, 0.185, 10.39], [9.418, 9.768, 7.401], [10.206, 0.383, 11.822], [6.856, 5.649, 9.387], [4.168, 10.33, 15.556], [4.302, 5.18, 9.318], [3.86, 3.095, 7.926], [1.38, 1.75, 6.498], [6.755, 5.609, 5.046], [4.529, 5.147, 14.16], [4.886, 7.646, 9.213], [10.026, 8.776, 5.052], [5.055, 3.831, 5.787], [1.079, 2.514, 11.43], [8.729, 1.028, 9.686], [8.08, 2.36, 7.493], [5.422, 9.605, 14.827], [9.513, 6.832, 12.985], [2.099, 5.994, 16.448], [10.437, 7.407, 7.251], [8.635, 4.477, 15.487], [5.292, 5.45, 5.719], [2.692, 6.386, 6.07], [2.728, 0.994, 9.252], [8.342, 5.941, 8.679], [7.192, 4.312, 12.872], [9.274, 5.078, 9.654], [0.071, 2.704, 6.412], [8.96, 0.892, 5.435], [2.003, 4.232, 9.614], [1.234, 0.888, 11.754], [-0.101, 5.579, 13.424], [9.344, 8.381, 11.187], [9.948, 10.167, 5.902], [8.339, 5.241, 7.238], [8.464, 3.611, 5.22], [7.495, 1.577, 8.766], [8.195, 9.529, 11.331], [5.485, 6.242, 11.435], [6.364, 8.967, 16.054], [4.161, 2.634, 6.404], [5.199, 0.071, 7.553], [8.218, 5.172, 5.619], [0.951, 0.298, 5.9], [2.693, 2.35, 5.733], [10.4, 7.28, 5.62], [2.547, 5.174, 7.163], [3.906, 0.121, 8.532], [10.153, 8.54, 9.776], [8.208, 7.57, 8.52], [5.4, 6.366, 7.086], [3.919, 6.022, 5.036], [6.625, 0.3, 8.261], [1.715, 1.569, 8.062], [3.366, 2.158, 10.233], [4.995, 1.237, 6.427], [9.597, 8.398, 8.25], [3.162, 4.442, 8.491], [3.12, 7.67, 6.964], [1.366, 6.71, 5.218], [5.381, 6.229, 9.866], [5.227, 4.833, 18.344], [1.569, 10.008, 23.856], [1.57, 6.51, 23.86], [7.815, 4.762, 18.049], [3.729, 4.639, 19.78], [1.568, 3.008, 23.856], [9.62, 1.194, 16.456], [2.624, 6.305, 19.479], [6.415, 2.995, 18.513], [-0.106, 6.59, 20.083], [2.566, 2.962, 20.1], [5.074, 9.996, 20.105], [10.159, 6.58, 16.445], [3.974, 4.76, 21.847], [7.877, 10.086, 19.724], [9.224, 4.766, 21.845], [2.72, 8.259, 23.432], [2.592, 10.012, 19.965], [-0.137, 3.05, 20.2], [9.228, 8.258, 21.847], [0.199, 4.745, 18.301], [2.716, 1.259, 23.429], [6.495, 1.261, 22.043], [1.02, 6.738, 18.142], [0.134, 10.008, 22.327], [5.385, 6.51, 22.331], [3.693, 8.235, 19.692], [9.018, 8.309, 19.776], [9.221, 1.265, 21.844], [1.249, 4.76, 22.042], [9.26, 10.012, 23.795], [9.258, 3.013, 23.796], [7.69, 8.024, 18.186], [9.262, 6.51, 23.802], [7.87, 6.43, 20.046], [10.276, 8.417, 18.188], [1.183, 10.04, 18.459], [9.161, 4.795, 19.742], [6.499, 4.762, 22.041], [3.109, 4.059, 12.124], [7.877, 1.656, 17.914], [2.3, 8.362, 18.128], [3.97, 1.26, 21.846], [6.821, 6.51, 23.859], [4.011, 10.011, 23.804], [5.081, 8.046, 18.271], [3.779, 1.199, 19.722], [7.966, 1.261, 23.428], [5.075, 6.495, 20.266], [4.011, 6.508, 23.8], [7.97, 8.259, 23.43], [1.254, 8.26, 22.04], [2.717, 4.758, 23.43], [6.818, 3.012, 23.857], [6.501, 8.259, 22.042], [5.381, 3.011, 22.33], [6.82, 10.009, 23.857], [8.918, 1.334, 19.799], [2.917, 3.978, 17.875], [5.382, 10.009, 22.331], [0.581, 2.786, 16.449], [-0.118, 9.974, 20.208], [0.131, 3.01, 22.327], [7.834, 3.102, 19.992], [7.968, 4.761, 23.43], [1.245, 1.259, 22.04], [1.225, 2.926, 18.537], [0.133, 6.511, 22.331], [5.138, 3.002, 20.183], [6.38, 6.531, 18.685], [3.976, 8.266, 21.849], [4.008, 3.01, 23.799], [1.963, 0.716, 13.164], [6.155, 6.556, 13.386], [8.348, 7.191, 14.073], [6.305, 3.522, 16.347], [8.627, 6.877, 11.544], [6.618, 6.181, 16.327], [7.84, 3.999, 10.949], [-0.119, 1.278, 18.44], [6.407, 10.017, 17.986], [2.427, 1.23, 18.13], [3.937, 5.042, 16.336], [8.895, 1.826, 14.788], [6.945, 2.267, 14.038], [5.146, 8.372, 13.852], [0.327, 4.71, 15.415], [6.405, 0.258, 14.198], [2.629, 3.614, 14.806], [8.604, 8.053, 16.126], [0.768, 10.514, 16.334], [8.55, 10.037, 16.676], [7.942, 1.779, 12.026], [2.467, 1.084, 15.213], [5.195, 1.402, 18.213]]}, "run_times": ["melt and quench of 2 cells with the learned potential PET-MAD, 64 runs (167 atoms): 2,707 to 6,148 s each on 4 vCPUs (AMD EPYC, Intel Xeon).", "r²SCAN relaxation in VASP, 127 runs (167 atoms): 1,610 to 22,745 s each on 16 vCPUs (AMD EPYC, Intel Xeon).", "HSE06 single point in VASP, 4 runs (167 atoms): 1,684 to 2,945 s each on 16 vCPUs (AMD EPYC, Intel Xeon).", "r²SCAN relaxation in VASP, with no result as it passed its time limit: 24,004 s on 16 vCPUs (Intel Xeon)."]}